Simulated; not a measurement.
{"formula": "LaNiRu2Ga4", "space_group": "R-3m", "property": "optical response and colour of a metal", "method": {"name": "r²SCAN", "program": "dft", "known_error": "In our tests on 21 metals, its reflectance near 633 nm missed the measured one by 4 percentage points in the median, but by 19 to 28 in copper, TiN and AuAl₂, and in an earlier test by 38 in VN."}, "notes": ["The spectrum is that of independent particles, without local fields or spin–orbit coupling. The free electrons' damping isn't calculated, but taken as 0.1 eV. The transitions between bands are smeared by 0.1 eV, and their lifetimes, which would smooth peaks and dips, are left out.", "A reflectance is a flat surface's at normal incidence, and the colour is that of its mirror reflection in daylight. They and ε are means over polarisations. The film is free-standing and has that mean ε, and the sunlight is AM1.5G. The sphere is far smaller than the wavelength, and a value for a range is a mean over photon energy.", "r²SCAN misplaces the f levels of La, so the transitions from or to them are unreliable.", "The lowest plasmon is taken as the first energy at which ε₁ rises through zero with an ε₂ under 2, or under 5 if that zero is sharp. The strongest peak of energy loss can lie far higher. Over 8 eV ε₁ often grazes zero, so the plasmon can be many eV wide, and another zero could have counted. Its energy hasn't been tested against measurement."], "structure": {"cell": {"a": 4.199, "c": 26.592}, "sites": [["La", "3a", 0, 0, 0], ["Ni", "3b", 0, 0, 0.5], ["Ru", "6c", 0, 0, 0.2277], ["Ga", "6c", 0, 0, 0.1323], ["Ga", "6c", 0, 0, 0.4075]], "relaxed_in": "r²SCAN", "starting_structure": "a calculated one from the Alexandria database"}, "values": {"unscreened_plasma_energy_of_free_electrons_eV": 4.15, "least_unscreened_plasma_energy_over_polarisations_eV": 2.37, "polarisation_of_plasmon_and_onset": "across c", "lowest_plasmon_eV": 14.55, "interband_onset_eV": null, "reflectance_percent": {"450 nm": 51, "550 nm": 51, "633 nm": 50, "650 nm": 51}, "permittivity_at_633_nm": {"ε1": -0.38, "ε2": 15}, "interband_ε2": {"0.5 eV": 55, "0.75 eV": 34, "1 eV": 30, "1.25 eV": 25, "1.5 eV": 22, "2 eV": 15, "3 eV": 11, "5 eV": 7.1}, "plasmonic_quality_−ε1/ε2_at_633_nm": 0.02, "colour_CIELAB": {"L*": 77, "a*": -1, "b*": 0, "C*": 1}, "sunlight_absorbed_by_an_opaque_piece_percent": 42, "daylight_through_a_10_nm_film_percent": 27, "width_of_hyperbolic_range_eV": 0.0, "absorption_of_a_small_sphere_in_water_um2_per_um3": {"400 to 700 nm": 18, "700 to 1350 nm": 6.0}, "mean_interband_ε2_from_800_to_2500_nm": 31}, "ground_state": {"method": "r²SCAN", "program": "dft", "energy_above_hull_meV_per_atom": 79, "magnetic_order": "none"}, "notes_on_the_results": {"notes": ["The free electrons' plasma energy is 4.15 eV (4.8 across c and 2.4 along c). The plasmon is given for light polarised across c, where the crystal conducts best. That polarisation's ε₁ first rises through zero at 3.95 eV, but with an ε₂ of 6.0 that is too damped to count as a plasmon. The lowest zero that is sharp, or has little loss, is the plasmon at 14.55 eV.", "Up to 8 eV, the mean ε₂ of the transitions between bands has a local peak of 10 at 7.0 eV. For light polarised across c, the ε₂ of the transitions between bands is already over 1 at 0.3 eV, the lowest energy that is looked at, so no onset is given. A clear window, in which it stays under 1 just above the plasmon, is looked for only where the plasmon lies under 5 eV.", "At 633 nm, by axis, ε is −2.0 + 16i across c and 2.8 + 13i along c. Depending on the polarisation, it reflects 53% across c and 44% along c, a contrast of 9 points.", "Between 0.5 and 5 eV, a small sphere of it in water absorbs with its most prominent peak at 3.68 eV, where its cross-section for each volume is 55 μm² per μm³ and ε is −1.5 + 6.0i for the polarisation that absorbs most. The sphere's plasmon needs ε₁ near −3.5 and a small ε₂.", "From 1.64 eV to 3.45 eV, ε₁ is negative for one polarisation and positive for another, and that is the widest of several such stretches. But to count as hyperbolic it has to be larger in size than ε₂ in both, and no such range is 0.05 eV wide. Within that stretch it comes nearest at 2.28 eV, where ε is −3.1 + 17i across c and 3.7 + 15i along c."]}, "run_times": {"this_property": ["r²SCAN single point with independent-particle optics (8 atoms, 512 k-points, 126 bands, k·p interpolation between the k-points): 64 s on 4 vCPUs (AMD EPYC)."]}}